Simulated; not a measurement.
{"material": "amorphous Nb₀.₆Be₀.₄O₁.₆₃N₀.₁₈ on GaN", "family": "amorphous insulators on GaN and silicon carbide", "design": {"channel": "GaN", "host": "Nb", "guest": "Be", "share": 0.4, "nitrogen": 0.1}, "what": "one cell of amorphous Nb₀.₆Be₀.₄O₁.₆₃N₀.₁₈", "formula": "Be16Nb24N8O64", "method": "Quenched from the melt with the learned potential PET-MAD, which also gave the vibrations, and relaxed with its cell in r²SCAN (our DFT code). The gap with vibrations is from one snapshot, so its difference from the gap at rest is noisy. A gap is at Γ. It passes over one filled level for every 20 anions, and up to as many empty ones that are spread over fewer than ten atoms. The optical permittivity is from r²SCAN in VASP.", "check_against_measurements": {"summary": "Barriers for holes were compared with 18 photoemission values from three groups, mostly of simple oxides on GaN. A change of insulator within one group's values was 0.63 eV off, against 1.03 eV for predicting no change, but among the metal oxides alone it was hardly better than predicting no change. Barriers for electrons failed the same check (1.6 eV off, no better than no change), and oxynitrides, the interface's own dipole and the other properties are unchecked.", "properties": {"barrier for holes": {"bar": "missed, with an error in a change of 0.63 eV, where 0.5 was allowed and predicting no change gives 1.03", "least_change_taken_as_resolved": "0.65 eV"}}, "failed": {"barrier for electrons": "an error in a change of 1.63 eV, against a bar of 0.50 and 1.60 for predicting no change"}}, "known_limit": "Against 12 measured cases on GaN and SiC, ten of this method's conduction edges were within about 0.8 eV, as often high as low. MgO's was about 3 eV too low, and that of an oxide of Al and Ti 1.5 eV too high. So a change in the barrier for electrons between insulators was no better than predicting none.", "caveats": ["By our own rule, a cell is partly crystallised if its cations' strongest Bragg peak is over half a perfect crystal's. Glassy ones have 0.15 to 0.4 of it, and some lie between.", "The hybrid's gaps of these glasses can miss those of real films by about 2 eV either way. Silica's is 9.9 eV against a measured 8.9 (Afanas'ev and Stesmans, 2000), and MgO's barriers on GaN are 2.3 eV for holes and 0.1 for electrons, against a measured 1.2 and 2.8 (Supardan and colleagues, 2019)."], "quench_ps": 15.0, "partly_crystallised": false, "gap_ev": {"r2scan": 3.172, "hse06": 4.119, "dielectric_dependent_pbe0": 4.674, "dielectric_dependent_pbe0_with_vibrations": 4.248}, "cations": {"Be": {"anions_around": 3.375, "median_bond_angstrom": 1.583}, "Nb": {"anions_around": 5.333, "median_bond_angstrom": 1.948}}, "largest_force_left_ev_angstrom": 0.041, "structure_from_learned_potential": {"lattice_angstrom": [[11.391, 0.0, 0.0], [0.0, 11.391, 0.0], [0.0, 0.0, 11.391]], "sites_fractional": [["O", 0.7697, 0.0446, 0.039], ["O", 0.1029, 0.5084, 0.105], ["O", 0.6888, 0.8348, 0.5201], ["O", 0.0901, 0.3621, 0.3495], ["Nb", 0.6054, 0.9491, 0.6277], ["Nb", 0.9595, 0.3029, 0.2648], ["Be", 0.619, 0.7099, 0.5452], ["Nb", 0.7302, 0.491, 0.1897], ["O", 0.5185, 0.103, 0.8621], ["O", 0.6326, 0.8835, 0.9626], ["N", 0.2945, 0.5718, 0.8012], ["Nb", 0.8772, 0.2983, 0.5681], ["O", 0.3311, 0.0369, 0.3011], ["O", 0.0342, 0.2165, 0.1271], ["O", 0.7573, 0.6106, 0.2943], ["Nb", 0.0586, 0.0343, 0.5111], ["Be", 0.5417, 0.1847, 0.9651], ["O", 0.2629, 0.2084, 0.1147], ["N", 0.3393, 0.6048, 0.476], ["Be", 0.3972, 0.8306, 0.6877], ["O", 0.9826, 0.9539, 0.1381], ["Be", 0.4343, 0.6022, 0.1145], ["O", 0.3196, 0.4444, 0.3111], ["Nb", 0.2104, 0.7201, 0.5091], ["O", 0.0833, 0.8354, 0.4488], ["O", 0.7165, 0.5495, 0.0346], ["Nb", 0.7669, 0.1211, 0.3539], ["O", 0.716, 0.7838, 0.1406], ["O", 0.2674, 0.1078, 0.8089], ["O", 0.014, 0.0266, 0.3496], ["O", 0.3057, 0.3444, 0.7987], ["O", 0.1828, 0.8475, 0.2329], ["O", 0.9123, 0.6659, 0.6622], ["Be", 0.5655, 0.2983, 0.2974], ["O", 0.9164, 0.6048, 0.9153], ["O", 0.5095, 0.3545, 0.6587], ["N", 0.2168, 0.716, 0.0189], ["O", 0.3478, 0.6747, 0.212], ["O", 0.1492, 0.618, 0.3419], ["Nb", 0.1557, 0.6497, 0.1607], ["Nb", 0.6322, 0.9611, 0.1146], ["Nb", 0.4178, 0.4379, 0.8959], ["O", 0.3744, 0.5024, 0.0344], ["Nb", 0.3857, 0.0129, 0.8596], ["O", 0.8146, 0.0175, 0.4722], ["N", 0.8601, 0.2668, 0.4026], ["O", 0.3998, 0.1814, 0.4882], ["O", 0.02, 0.1866, 0.5474], ["Nb", 0.3483, 0.8443, 0.2643], ["O", 0.8485, 0.1672, 0.2092], ["Nb", 0.6543, 0.7046, 0.9987], ["Be", 0.8669, 0.4787, 0.8904], ["Nb", 0.3859, 0.1232, 0.1657], ["O", 0.0848, 0.7575, 0.8108], ["O", 0.5328, 0.5491, 0.2087], ["O", 0.6053, 0.1062, 0.5825], ["O", 0.6251, 0.1968, 0.3819], ["Nb", 0.0197, 0.8607, 0.2881], ["Be", 0.3194, 0.0865, 0.4325], ["O", 0.8748, 0.8798, 0.8674], ["Nb", 0.6503, 0.4645, 0.6989], ["Nb", 0.9225, 0.725, 0.8117], ["O", 0.366, 0.8357, 0.8349], ["Be", 0.7284, 0.8697, 0.8568], ["O", 0.7119, 0.3335, 0.5837], ["O", 0.5034, 0.7735, 0.612], ["O", 0.4492, 0.9635, 0.6894], ["Nb", 0.2022, 0.472, 0.4194], ["O", 0.8552, 0.8215, 0.3401], ["N", 0.8962, 0.4307, 0.1873], ["O", 0.8558, 0.1856, 0.7044], ["Nb", 0.9228, 0.0836, 0.0694], ["Be", 0.1488, 0.2352, 0.0556], ["O", 0.9337, 0.4457, 0.5703], ["O", 0.1394, 0.2652, 0.9276], ["Be", 0.7876, 0.8835, 0.4432], ["O", 0.4937, 0.9051, 0.1909], ["O", 0.4554, 0.2428, 0.2409], ["O", 0.2159, 0.0428, 0.508], ["Nb", 0.8781, 0.0367, 0.7671], ["Be", 0.0481, 0.3516, 0.8846], ["Nb", 0.2088, 0.4685, 0.6972], ["Be", 0.2378, 0.2343, 0.8416], ["Be", 0.4396, 0.7248, 0.4931], ["Be", 0.983, 0.4542, 0.073], ["O", 0.5013, 0.3107, 0.9546], ["O", 0.7077, 0.9927, 0.2605], ["O", 0.0745, 0.4143, 0.7666], ["O", 0.9449, 0.3922, 0.9591], ["Be", 0.9834, 0.569, 0.6007], ["O", 0.5528, 0.1104, 0.0841], ["N", 0.3533, 0.8206, 0.4188], ["Nb", 0.4608, 0.5364, 0.3584], ["N", 0.1263, 0.5813, 0.5775], ["N", 0.7155, 0.9653, 0.7463], ["O", 0.0052, 0.7237, 0.1861], ["O", 0.546, 0.5167, 0.8235], ["Be", 0.778, 0.7388, 0.2578], ["O", 0.9581, 0.0946, 0.9056], ["O", 0.5003, 0.6857, 0.0189], ["O", 0.5292, 0.3914, 0.4122], ["O", 0.7224, 0.7259, 0.846], ["Nb", 0.2417, 0.7212, 0.861], ["O", 0.9842, 0.9746, 0.6594], ["O", 0.6624, 0.3511, 0.2194], ["Nb", 0.534, 0.2536, 0.5338], ["O", 0.7804, 0.4482, 0.7924], ["O", 0.2488, 0.383, 0.5557], ["O", 0.6644, 0.594, 0.6112], ["O", 0.3565, 0.0115, 0.0208], ["O", 0.549, 0.665, 0.4266], ["O", 0.2679, 0.7888, 0.6435]]}, "structure_after_r2scan": {"lattice_angstrom": [[11.589, -0.019, 0.035], [-0.019, 11.268, -0.223], [0.035, -0.223, 11.351]], "sites_fractional": [["O", 0.7693, 0.0403, 0.0398], ["O", 0.1117, 0.5047, 0.1066], ["O", 0.6881, 0.8288, 0.5199], ["O", 0.095, 0.3504, 0.3485], ["Nb", 0.6031, 0.9455, 0.6285], ["Nb", 0.9619, 0.2945, 0.2688], ["Be", 0.6167, 0.7055, 0.5436], ["Nb", 0.7457, 0.4852, 0.1886], ["O", 0.5178, 0.1043, 0.8635], ["O", 0.6286, 0.8796, 0.9592], ["N", 0.2915, 0.575, 0.7913], ["Nb", 0.8771, 0.299, 0.5744], ["O", 0.3272, 0.0439, 0.3015], ["O", 0.0365, 0.2075, 0.1284], ["O", 0.7515, 0.6151, 0.2882], ["Nb", 0.0604, 0.0352, 0.5153], ["Be", 0.5391, 0.1888, 0.968], ["O", 0.264, 0.2162, 0.1199], ["N", 0.3398, 0.606, 0.4742], ["Be", 0.3971, 0.831, 0.687], ["O", 0.9799, 0.9444, 0.1382], ["Be", 0.4315, 0.604, 0.1127], ["O", 0.321, 0.4404, 0.3054], ["Nb", 0.2088, 0.7144, 0.5074], ["O", 0.0827, 0.8351, 0.4493], ["O", 0.7244, 0.5437, 0.0353], ["Nb", 0.7667, 0.1166, 0.3565], ["O", 0.7169, 0.784, 0.1345], ["O", 0.2683, 0.1077, 0.8145], ["O", 0.0109, 0.0277, 0.3572], ["O", 0.3045, 0.3442, 0.7948], ["O", 0.1811, 0.8486, 0.234], ["O", 0.9098, 0.6687, 0.6575], ["Be", 0.5716, 0.2978, 0.3036], ["O", 0.9205, 0.6125, 0.9132], ["O", 0.5149, 0.3551, 0.6703], ["N", 0.1981, 0.7182, 0.0051], ["O", 0.3383, 0.6831, 0.1963], ["O", 0.152, 0.6145, 0.3455], ["Nb", 0.1654, 0.6538, 0.1509], ["Nb", 0.6275, 0.9631, 0.1098], ["Nb", 0.4187, 0.4389, 0.8887], ["O", 0.3677, 0.5098, 0.0235], ["Nb", 0.3863, 0.0145, 0.8606], ["O", 0.8066, 0.016, 0.4749], ["N", 0.8635, 0.262, 0.4073], ["O", 0.4027, 0.1819, 0.4932], ["O", 0.0177, 0.1886, 0.5576], ["Nb", 0.3466, 0.8532, 0.2633], ["O", 0.8518, 0.1601, 0.2115], ["Nb", 0.6575, 0.6955, 0.9947], ["Be", 0.8718, 0.4836, 0.8932], ["Nb", 0.3841, 0.129, 0.1675], ["O", 0.0817, 0.7654, 0.7998], ["O", 0.5161, 0.5447, 0.208], ["O", 0.6032, 0.1023, 0.582], ["O", 0.6288, 0.1981, 0.3857], ["Nb", 0.0195, 0.8557, 0.2886], ["Be", 0.3183, 0.0901, 0.436], ["O", 0.8685, 0.8832, 0.8683], ["Nb", 0.6552, 0.4679, 0.7034], ["Nb", 0.9222, 0.7295, 0.8088], ["O", 0.3648, 0.8355, 0.8359], ["Be", 0.7252, 0.8663, 0.8544], ["O", 0.7123, 0.3342, 0.5865], ["O", 0.5028, 0.7732, 0.6115], ["O", 0.4481, 0.9639, 0.6915], ["Nb", 0.2036, 0.4679, 0.41], ["O", 0.8534, 0.823, 0.3379], ["N", 0.9049, 0.4265, 0.1921], ["O", 0.8489, 0.1872, 0.7085], ["Nb", 0.9216, 0.0738, 0.0696], ["Be", 0.1501, 0.2353, 0.0592], ["O", 0.9344, 0.447, 0.5693], ["O", 0.142, 0.2697, 0.9324], ["Be", 0.7864, 0.8797, 0.4462], ["O", 0.4928, 0.9097, 0.1904], ["O", 0.4607, 0.2451, 0.2467], ["O", 0.2151, 0.0492, 0.5106], ["Nb", 0.8728, 0.0389, 0.7676], ["Be", 0.0507, 0.3518, 0.8855], ["Nb", 0.2048, 0.4637, 0.6921], ["Be", 0.2377, 0.2371, 0.8438], ["Be", 0.4382, 0.7261, 0.4897], ["Be", 0.9921, 0.453, 0.0782], ["O", 0.4968, 0.315, 0.9548], ["O", 0.7037, 0.9933, 0.2577], ["O", 0.0753, 0.4033, 0.7627], ["O", 0.9496, 0.3985, 0.9599], ["Be", 0.9842, 0.5711, 0.5986], ["O", 0.5528, 0.1143, 0.0842], ["N", 0.3585, 0.8238, 0.4146], ["Nb", 0.4635, 0.5297, 0.3603], ["N", 0.1259, 0.5815, 0.5807], ["N", 0.713, 0.9634, 0.7461], ["O", 0.0089, 0.7152, 0.1932], ["O", 0.5513, 0.5226, 0.8309], ["Be", 0.7752, 0.7437, 0.2522], ["O", 0.9549, 0.0969, 0.9063], ["O", 0.5071, 0.6843, 0.0243], ["O", 0.5309, 0.3898, 0.4197], ["O", 0.7241, 0.7216, 0.8424], ["Nb", 0.2353, 0.7263, 0.8461], ["O", 0.9772, 0.9749, 0.6579], ["O", 0.6661, 0.3546, 0.2268], ["Nb", 0.5366, 0.252, 0.5394], ["O", 0.7854, 0.4519, 0.7938], ["O", 0.2532, 0.3844, 0.5484], ["O", 0.6624, 0.5929, 0.6111], ["O", 0.3586, 0.0141, 0.0241], ["O", 0.5478, 0.6627, 0.4254], ["O", 0.2702, 0.7921, 0.6412]]}, "run_times": ["r²SCAN and HSE06 on the channel's crystal in our DFT code (4 atoms): 11 s on 16 vCPUs (Intel Xeon).", "melt, quench and vibrations of the glass with PET-MAD, 6 runs (112 atoms): 2,159 to 2,585 s each on 4 vCPUs (AMD EPYC).", "r²SCAN relaxation of the glass in our DFT code, 6 runs (112 atoms): 239 to 349 s each on 16 vCPUs (Intel Xeon).", "levels of the glass in our DFT code, once with HSE06 and twice with dielectric-dependent PBE0, 6 runs (112 atoms): 391 to 538 s each on 16 vCPUs (Intel Xeon).", "melt and quench of the insulator on the channel with PET-MAD, 10 runs (289 atoms): 562 to 2,590 s each on 16 vCPUs (AMD EPYC, Intel Xeon).", "r²SCAN relaxation of the stack in our DFT code, 10 runs (379 atoms): 465 to 917 s each on 16 vCPUs (Intel Xeon)."]}